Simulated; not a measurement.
{"formula": "CuF2", "space_group": "P2_1/c", "property": "relaxed structure and ground state", "method": {"name": "BEEF-vdW", "program": "VASP 6.6.1", "in_general": "The crystal is relaxed with density functional theory in VASP, a plane-wave PAW code, using BEEF-vdW, a nonlocal van der Waals functional that was trained on molecules, solids and surfaces, with spin. DFT starts from a learned potential's guess (PET-MAD or PET-OMat) where that lies near the starting structure, and from the starting structure too where the guess goes far. A few collinear magnetic orders are tried wherever a moment survives, and the relaxation keeps the starting symmetry unless such an order lowers it. All this is at 0 K, for perfectly ordered crystals, without zero-point energy, spin–orbit coupling or a Hubbard U. VASP gives the energies, forces and stresses, and our own optimiser moves the atoms and the cell, with the stress corrected for the finite cutoff."}, "values": {"volume_Å3_per_atom": 12.88, "density_g_per_cm3": 4.36, "formation_energy_eV_per_atom": -1.625, "band_gap_eV": 0.86, "least_direct_gap_eV": 1.01, "magnetic_order": "antiferromagnetic", "net_spin_moment_μB_per_formula_unit": 0.0, "largest_atomic_spin_moment_μB": 0.64}, "structure": {"cell": {"a": 3.523, "b": 4.648, "c": 5.409, "beta": 119.25}, "sites": [["Cu", "2a", 0, 0, 0], ["F", "4e", 0.2342, 0.2047, 0.7906]], "relaxed_in": "BEEF-vdW", "starting_structure": "a measured one from the Crystallography Open Database", "before_relaxation": {"space_group": "P2_1/c", "cell": {"a": 3.309, "b": 4.569, "c": 5.362, "beta": 121.11}, "sites": [["Cu", "2a", 0, 0, 0], ["F", "4e", 0.2558, 0.2032, 0.7951]]}}, "measured": ["Measured at an unlisted temperature: a = 3.309 Å, b = 4.569 Å, c = 5.362 Å and β = 121.11° (Fischer et al., Journal of Physics and Chemistry of Solids 35, 1683, 1974; COD 1533167). The relaxed volume is 11.3% larger. In the measured cell, the relaxed fractional coordinates put every atom within 0.07 Å of its measured place."], "notes_on_the_results": {"notes": ["Relaxed CuF₂: space group P2_1/c, 6 atoms in the primitive cell, 12.88 Å³ per atom, 4.36 g/cm³", "Neighbours: Cu has 6 F (4 at 1.94 and 2 at 2.55 Å). F has 3 Cu (2 at 1.94 and 1 at 2.55 Å, the nearest two 133° apart). The shortest Cu–Cu distance is 3.52 Å.", "The strongest bonds, judged by their lengths, form layers, and the shortest contact between those is Cu–F at 2.55 Å. The longer bonds between the layers would make it count as three-dimensional if all were about 0.1 Å shorter, so calling it layered says little about how firmly the layers hold.", "Formation energy: −1.625 eV per atom, from fcc Cu (space group Fm-3m) and F₂ molecules.", "Magnetism: antiferromagnetic, with no net moment. Spins are opposed in all of the Cu–Cu pairs at 3.52 Å and in all at 3.57 Å. The spins form alternating (1 0 −2) layers, 2.6 Å apart. The moments within atomic spheres, whose radii are about 0.4 of each atom's shortest bond and so grow with it, are Cu ±0.64 μB.", "This is the lowest state found from 16 collinear starts. On the structure relaxed from parallel spins, rougher runs with fewer k-points give the states these energies in meV per Cu, by the share of Cu–Cu pairs that are opposed: this order (all at 3.50 Å, all at 3.55 Å and none at 4.60 Å), −35; none at 3.50 Å, all at 3.55 Å and none at 4.60 Å, −28; none at 3.50 Å, half at 3.55 Å and all at 4.60 Å, −20; none at 3.50 Å, half at 3.55 Å and none at 4.60 Å, −18.9; parallel, 0. With each relaxed and with the full k-points, this state lies 40 meV per Cu below parallel spins. The list leaves out further states, from −15.0 up.", "Band gap (BEEF-vdW): 0.86 eV, indirect. The least direct gap is 1.01 eV. That is in the zone of the magnetic cell, which is twice as large as the crystal's primitive cell and folds its bands."]}, "run_times": {"this_calculation": ["VASP, BEEF-vdW single point, 25 runs: from 16 s (6 atoms, 120 k-points, light settings) to 3.5 min (12 atoms, 96 k-points, spin-polarised, light settings) on 16 vCPUs, summing to 36 min.", "The learned potential PET-OMat, finite-difference Hessian to precondition DFT's relaxation, 5 runs: from 7 s (12 atoms) to 11 s (6 atoms) on 4 vCPUs (AMD EPYC), summing to 45 s.", "VASP, BEEF-vdW relaxation, 5 runs (spin-polarised): from 3.1 min (6 atoms, 120 k-points, 3 steps) to 13 min (12 atoms, 144 k-points, 5 steps) on 16 vCPUs (AMD EPYC), summing to 35 min.", "VASP, BEEF-vdW single point with band energies (12 atoms, 144 k-points, bands at 286 k-points, spin-polarised): 9.7 min on 16 vCPUs (AMD EPYC).", "Together these used 22 vCPU-hours."]}}